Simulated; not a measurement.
{"formula": "LaTi3O7", "space_group": "P2_1/m", "property": "infrared spectrum", "method": {"name": "r²SCAN+U (U = 1.4 eV on Ti), from the harmonic vibrations at Γ and the Born charges, with those charges from Berry phases, and with the electronic permittivity in HSE06", "program": "dft", "known_error": "In our tests of r²SCAN on 200 measured infrared and Raman lines of 41 crystals, half of the frequencies were within 1.6% and nine in ten within 7%, soft ones worst, but no intensity was compared with a measurement; none of those tests was on a magnet."}, "notes": ["In our tests HSE06's electronic permittivity was 5% below the measured one in MnO, and 7 to 25% below PBEsol+U's in four oxides.", "By symmetry, the optical modes are 22Ag + 11Bg, seen in Raman spectra alone; and 10Au + 20Bu, seen in infrared spectra alone.", "Only a few kinds of bond are examined in naming a mode's motion, so it may also stretch others.", "The magnetic order has less symmetry than the atoms, and the modes are averaged over its domains, so any splitting that it causes is left out.", "The lines are at their harmonic, transverse frequencies. Stability away from Γ wasn't calculated. Intensities are areas, averaged over directions and for a mole of the formula as it's written. A relative one has the largest as 100, and is null where symmetry forbids the line. Brackets give the direction of the field that is absorbed. Only the main shares of the kinetic energy are given.", "The remaining notes are on the crystal's structure and ground state.", "r²SCAN+U can choose the wrong magnetic order, or give one to a crystal that really has none.", "A U can give moments to a compound with one d electron that really has none, as it does the metal SrVO₃, and VO₂, whose ions really pair."], "values": {"infrared_active_lines": 30, "strongest_line_cm-1": 397, "its_intensity_km_per_mol": 2216, "total_intensity_km_per_mol": 17417, "highest_polar_longitudinal_frequency_cm-1": 836, "lines": [{"frequency_cm-1": 66, "symmetry": "Ag", "relative_intensity": null, "raman_active": true, "kinetic_energy": "La 89%"}, {"frequency_cm-1": 91, "symmetry": "Bu (⊥ b)", "relative_intensity": 4, "raman_active": false, "kinetic_energy": "La 56%, Ti 29%, O 15%"}, {"frequency_cm-1": 100, "symmetry": "Bg", "relative_intensity": null, "raman_active": true, "kinetic_energy": "La 84%"}, {"frequency_cm-1": 100, "symmetry": "Au (∥ b)", "relative_intensity": 11, "raman_active": false, "kinetic_energy": "La 37%, Ti 35%, O 29%"}, {"frequency_cm-1": 116, "symmetry": "Bu (⊥ b)", "relative_intensity": 19, "raman_active": false, "kinetic_energy": "La 61%, O 21%, Ti 18%"}, {"frequency_cm-1": 117, "symmetry": "Au (∥ b)", "relative_intensity": 2, "raman_active": false, "kinetic_energy": "Ti 76%, La 17%"}, {"frequency_cm-1": 120, "symmetry": "Ag", "relative_intensity": null, "raman_active": true, "kinetic_energy": "La 65%, Ti 27%"}, {"frequency_cm-1": 147, "symmetry": "Ag", "relative_intensity": null, "raman_active": true, "kinetic_energy": "O 41%, Ti 30%, La 29%"}, {"frequency_cm-1": 152, "symmetry": "Bu (⊥ b)", "relative_intensity": 7, "raman_active": false, "kinetic_energy": "O 50%, Ti 45%"}, {"frequency_cm-1": 157, "symmetry": "Bg", "relative_intensity": null, "raman_active": true, "kinetic_energy": "Ti 73%, O 16%"}, {"frequency_cm-1": 167, "symmetry": "Bg", "relative_intensity": null, "raman_active": true, "kinetic_energy": "Ti 82%, O 16%"}, {"frequency_cm-1": 173, "symmetry": "Au (∥ b)", "relative_intensity": 15, "raman_active": false, "kinetic_energy": "Ti 88%"}, {"frequency_cm-1": 175, "symmetry": "Ag", "relative_intensity": null, "raman_active": true, "kinetic_energy": "Ti 54%, O 44%"}, {"frequency_cm-1": 199, "symmetry": "Ag", "relative_intensity": null, "raman_active": true, "kinetic_energy": "Ti 68%, O 31%"}, {"frequency_cm-1": 210, "symmetry": "Bg", "relative_intensity": null, "raman_active": true, "kinetic_energy": "Ti 58%, O 41%"}, {"frequency_cm-1": 219, "symmetry": "Bu (⊥ b)", "relative_intensity": 16, "raman_active": false, "kinetic_energy": "O 58%, Ti 41%"}, {"frequency_cm-1": 220, "symmetry": "Ag", "relative_intensity": null, "raman_active": true, "kinetic_energy": "O 56%, Ti 44%"}, {"frequency_cm-1": 234, "symmetry": "Ag", "relative_intensity": null, "raman_active": true, "kinetic_energy": "O 51%, Ti 49%"}, {"frequency_cm-1": 239, "symmetry": "Bg", "relative_intensity": null, "raman_active": true, "kinetic_energy": "O 80%, Ti 19%"}, {"frequency_cm-1": 239, "symmetry": "Au (∥ b)", "relative_intensity": 73, "raman_active": false, "kinetic_energy": "O 91%"}, {"frequency_cm-1": 250, "symmetry": "Bu (⊥ b)", "relative_intensity": 33, "raman_active": false, "kinetic_energy": "O 63%, Ti 37%"}, {"frequency_cm-1": 251, "symmetry": "Au (∥ b)", "relative_intensity": 9, "raman_active": false, "kinetic_energy": "O 90%"}, {"frequency_cm-1": 272, "symmetry": "Bg", "relative_intensity": null, "raman_active": true, "kinetic_energy": "O 66%, Ti 34%"}, {"frequency_cm-1": 272, "symmetry": "Au (∥ b)", "relative_intensity": 70, "raman_active": false, "kinetic_energy": "O 75%, Ti 25%"}, {"frequency_cm-1": 276, "symmetry": "Bu (⊥ b)", "relative_intensity": 35, "raman_active": false, "kinetic_energy": "Ti 54%, O 46%"}, {"frequency_cm-1": 293, "symmetry": "Ag", "relative_intensity": null, "raman_active": true, "kinetic_energy": "O 68%, Ti 31%"}, {"frequency_cm-1": 300, "symmetry": "Bg", "relative_intensity": null, "raman_active": true, "kinetic_energy": "O 93%"}, {"frequency_cm-1": 300, "symmetry": "Bu (⊥ b)", "relative_intensity": 31, "raman_active": false, "kinetic_energy": "O 68%, Ti 32%"}, {"frequency_cm-1": 312, "symmetry": "Bu (⊥ b)", "relative_intensity": 58, "raman_active": false, "kinetic_energy": "O 61%, Ti 38%"}, {"frequency_cm-1": 312, "symmetry": "Ag", "relative_intensity": null, "raman_active": true, "kinetic_energy": "O 84%"}, {"frequency_cm-1": 334, "symmetry": "Ag", "relative_intensity": null, "raman_active": true, "kinetic_energy": "O 65%, Ti 30%"}, {"frequency_cm-1": 339, "symmetry": "Bu (⊥ b)", "relative_intensity": 3, "raman_active": false, "kinetic_energy": "O 70%, Ti 29%"}, {"frequency_cm-1": 347, "symmetry": "Au (∥ b)", "relative_intensity": 4, "raman_active": false, "kinetic_energy": "O 97%"}, {"frequency_cm-1": 347, "symmetry": "Bg", "relative_intensity": null, "raman_active": true, "kinetic_energy": "O 98%"}, {"frequency_cm-1": 360, "symmetry": "Bu (⊥ b)", "relative_intensity": 25, "raman_active": false, "kinetic_energy": "O 83%, Ti 16%"}, {"frequency_cm-1": 364, "symmetry": "Ag", "relative_intensity": null, "raman_active": true, "kinetic_energy": "O 66%, Ti 33%"}, {"frequency_cm-1": 376, "symmetry": "Ag", "relative_intensity": null, "raman_active": true, "kinetic_energy": "O 60%, Ti 37%", "motion": "stretches Ti–O"}, {"frequency_cm-1": 384, "symmetry": "Bu (⊥ b)", "relative_intensity": 7, "raman_active": false, "kinetic_energy": "O 88%", "motion": "stretches Ti–O"}, {"frequency_cm-1": 397, "symmetry": "Bu (⊥ b)", "relative_intensity": 100, "raman_active": false, "kinetic_energy": "Ti 53%, O 46%", "motion": "stretches Ti–O"}, {"frequency_cm-1": 411, "symmetry": "Ag", "relative_intensity": null, "raman_active": true, "kinetic_energy": "O 55%, Ti 45%", "motion": "stretches Ti–O"}, {"frequency_cm-1": 420, "symmetry": "Ag", "relative_intensity": null, "raman_active": true, "kinetic_energy": "O 80%, Ti 20%", "motion": "stretches Ti–O"}, {"frequency_cm-1": 429, "symmetry": "Au (∥ b)", "relative_intensity": 11, "raman_active": false, "kinetic_energy": "O 98%", "motion": "stretches Ti–O"}, {"frequency_cm-1": 437, "symmetry": "Bu (⊥ b)", "relative_intensity": 56, "raman_active": false, "kinetic_energy": "O 59%, Ti 41%", "motion": "stretches Ti–O"}, {"frequency_cm-1": 447, "symmetry": "Ag", "relative_intensity": null, "raman_active": true, "kinetic_energy": "O 79%, Ti 21%", "motion": "stretches Ti–O"}, {"frequency_cm-1": 465, "symmetry": "Bu (⊥ b)", "relative_intensity": 2, "raman_active": false, "kinetic_energy": "O 98%", "motion": "stretches Ti–O"}, {"frequency_cm-1": 471, "symmetry": "Ag", "relative_intensity": null, "raman_active": true, "kinetic_energy": "O 82%, Ti 18%"}, {"frequency_cm-1": 488, "symmetry": "Au (∥ b)", "relative_intensity": 57, "raman_active": false, "kinetic_energy": "O 93%", "motion": "stretches Ti–O"}, {"frequency_cm-1": 493, "symmetry": "Bu (⊥ b)", "relative_intensity": 22, "raman_active": false, "kinetic_energy": "O 80%, Ti 20%", "motion": "stretches Ti–O"}, {"frequency_cm-1": 494, "symmetry": "Bg", "relative_intensity": null, "raman_active": true, "kinetic_energy": "O 93%", "motion": "stretches Ti–O"}, {"frequency_cm-1": 507, "symmetry": "Ag", "relative_intensity": null, "raman_active": true, "kinetic_energy": "O 71%, Ti 29%", "motion": "stretches Ti–O"}, {"frequency_cm-1": 515, "symmetry": "Ag", "relative_intensity": null, "raman_active": true, "kinetic_energy": "O 96%", "motion": "stretches Ti–O"}, {"frequency_cm-1": 517, "symmetry": "Bu (⊥ b)", "relative_intensity": 34, "raman_active": false, "kinetic_energy": "O 81%, Ti 17%", "motion": "stretches Ti–O"}, {"frequency_cm-1": 546, "symmetry": "Bu (⊥ b)", "relative_intensity": 30, "raman_active": false, "kinetic_energy": "O 88%", "motion": "stretches Ti–O"}, {"frequency_cm-1": 549, "symmetry": "Ag", "relative_intensity": null, "raman_active": true, "kinetic_energy": "O 91%", "motion": "stretches Ti–O"}, {"frequency_cm-1": 564, "symmetry": "Au (∥ b)", "relative_intensity": 19, "raman_active": false, "kinetic_energy": "O 84%, Ti 16%", "motion": "stretches Ti–O"}, {"frequency_cm-1": 567, "symmetry": "Bg", "relative_intensity": null, "raman_active": true, "kinetic_energy": "O 100%", "motion": "stretches Ti–O"}, {"frequency_cm-1": 599, "symmetry": "Bu (⊥ b)", "relative_intensity": 1, "raman_active": false, "kinetic_energy": "O 75%, Ti 24%", "motion": "stretches Ti–O"}, {"frequency_cm-1": 612, "symmetry": "Ag", "relative_intensity": null, "raman_active": true, "kinetic_energy": "O 92%", "motion": "stretches Ti–O"}, {"frequency_cm-1": 623, "symmetry": "Bg", "relative_intensity": null, "raman_active": true, "kinetic_energy": "O 92%", "motion": "stretches Ti–O"}, {"frequency_cm-1": 674, "symmetry": "Bu (⊥ b)", "relative_intensity": 6, "raman_active": false, "kinetic_energy": "O 99%", "motion": "stretches Ti–O"}, {"frequency_cm-1": 683, "symmetry": "Ag", "relative_intensity": null, "raman_active": true, "kinetic_energy": "O 81%, Ti 19%", "motion": "stretches Ti–O"}, {"frequency_cm-1": 709, "symmetry": "Ag", "relative_intensity": null, "raman_active": true, "kinetic_energy": "O 92%", "motion": "stretches Ti–O"}, {"frequency_cm-1": 737, "symmetry": "Bu (⊥ b)", "relative_intensity": 23, "raman_active": false, "kinetic_energy": "O 94%", "motion": "stretches Ti–O"}]}, "structure": {"cell": {"a": 6.495, "b": 3.899, "c": 10.5, "beta": 96.39}, "sites": [["La", "2e", 0.0019, 0.25, 0.1613], ["Ti", "2e", 0.253, 0.25, 0.6526], ["Ti", "2e", 0.5432, 0.25, 0.8961], ["Ti", "2e", 0.6948, 0.25, 0.5529], ["O", "2e", 0.2405, 0.25, 0.8364], ["O", "2e", 0.3627, 0.25, 0.4834], ["O", "2e", 0.4663, 0.25, 0.0778], ["O", "2e", 0.5539, 0.25, 0.7165], ["O", "2e", 0.7708, 0.25, 0.3644], ["O", "2e", 0.8403, 0.25, 0.9369], ["O", "2e", 0.9485, 0.25, 0.6527]], "relaxed_in": "r²SCAN+U (U = 1.4 eV on Ti)", "starting_structure": "a guess, made by putting other elements into another crystal's structure, and relaxing or resizing it with learned potentials"}, "ground_state": {"method": "r²SCAN+U", "program": "dft", "energy_above_hull_meV_per_atom": 12, "magnetic_order": "antiferromagnetic"}, "notes_on_the_results": {"notes": ["The Born charges, as means over directions and each element's atoms, are 4.67 for La, 4.84 for Ti and −2.74 for O. A line's dipole needn't follow from the mean Born charges, since their principal values run from 1.24 to 7.77 for Ti and from −4.98 to −0.36 for O."]}, "run_times": {"this_property": ["r²SCAN+U finite-difference Γ-point phonons with their ground state (44 atoms, 72 k-points, spin-polarised): 77 min on 16 vCPUs (AMD EPYC).", "r²SCAN+U single point with Berry-phase polarisation, 67 runs (44 atoms, 120 k-points, spin-polarised): 53 s to 4.2 min each on 16 vCPUs (AMD EPYC), summing to 3.5 h.", "HSE06 single point (44 atoms, 18 k-points, spin-polarised): 2.3 min on 16 vCPUs (AMD EPYC).", "HSE06 DFPT permittivity and Born charges with their ground state (44 atoms, 18 k-points, further k-points of its own for the field's response, spin-polarised): 22 min on 32 vCPUs (AMD EPYC).", "Together these used 90 vCPU-hours."]}}